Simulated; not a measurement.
{"material": "amorphous SiO₂/largely crystalline HfO₂ with an oxide layer of 75% Ba and 25% Pb", "family": "dipole layers between amorphous silica and largely crystalline hafnia", "design": {"dopant": "Pb", "codopant": "Ba", "share": 75}, "added_cations_1e14_per_cm2": {"Ba": 5.44, "Pb": 1.81}, "method": "Learned potentials made this structure. NEP89 quenched the two films, and PET-MAD relaxed them, and then, with every mass set to 25 u, melted the middle of the stack at 5000 K, held it at 3200 K for 4.5 ps, cooled it to 1400 K in 9 ps and then to 100 K, and relaxed it. r²SCAN at 500 eV (PAW, Γ point, dipole correction) then relaxed it for up to 12 steps, towards 0.12 eV/Å. Atoms tagged 0 stayed where the potentials put them, and those tagged 2 moved as one body. The undoped stacks' and crystalline oxides' values were calculated beforehand in the DFT code, with the same PAW files. A threshold shift is the vacuum step of a blank, which is the same stack with a layer of HfO₂, less this stack's.", "check_against_measurements": "This method missed its check: for six elements, differences between mean shifts were 0.32 V off, where 0.25 was allowed and predicting no change gives 0.44. That supports a large change's direction, and not its size. The other quantities are unchecked. No measured shift was compared for Ba. No measured shift was compared for Pb.", "limits": "There is no silicon channel, gate metal or fixed charge, and the layer was put at the interface by hand. The potentials have no explicit long-range electrostatics. PET-MAD's energies favour large dipoles more than r²SCAN's do, so it probably exaggerates differences between layers. The slab's free faces can set its gap. The melt's height is fixed by an assumed volume for each oxide, which the added thickness mostly repeats.", "note": "This is one small glass. Its step scatters from glass to glass by 0.6 to 1.2 V, depending on the layer, so only the mean of many is a prediction. A state's shares are as the DFT code divides it among the atoms, and another division would give other shares.", "zero_of_the_shifts": "The blank only adds HfO₂ to HfO₂, which should shift nothing, yet its vacuum step lies 0.26 ± 0.05 V from that of the stack with no layer, for an unknown cause. So the zero of these shifts is unsure by about that much, and those from the blank were mostly more negative than the measured ones.", "threshold_shift_of_all_cells_V": {"mean": -1.368, "standard_error": 0.085, "cells": 128, "mean_from_the_stack_with_no_layer": -1.103}, "r2SCAN": {"vacuum_step_hafnia_less_silica_eV": -0.88, "slab_gap_eV": 4.131, "highest_filled_state_shares": {"Si": 0.05, "O": 0.93, "Hf": 0.0, "Ba": 0.01, "Pb": 0.0}, "lowest_empty_state_shares": {"Si": 0.01, "O": 0.47, "Hf": 0.14, "Ba": 0.04, "Pb": 0.34}, "threshold_shift_V": -0.647, "largest_force_left_eV_per_angstrom": 0.295, "dopants": {"Ba": {"effective_coordination_number": 6.17, "oxygen_bond_angstrom": 2.76, "share_of_its_oxygens_on_Si": 0.53, "share_of_its_oxygens_on_Hf": 0.56}, "Pb": {"effective_coordination_number": 3.39, "oxygen_bond_angstrom": 2.363, "share_of_its_oxygens_on_Si": 1.0, "share_of_its_oxygens_on_Hf": 0.25}}, "Si_O_Si_bridges": 41, "oxygens_on_one_Si": 14, "O_O_bonds": 0}, "structure_from_the_learned_potentials": {"cell_angstrom": [10.5, 10.5, 30.0], "elements": "Si Si O O Si O Si O Si Si O O O O O O Si O O Si O O Si O O O O O Si O O O O Si O O Si Si O O Si O Si Si O O Si Si O O O O O O Si O O O O O O O Si O O Si O Si Si O O Si O O O Hf Hf O Hf Hf O Hf Hf O O O O O O Hf O O O O O O O O O Hf Hf O O O Hf Hf O O O Hf O O O O Hf O Hf O O Hf Hf O Hf Hf Hf Hf O O O O O Hf O Hf O O O O O Hf O O O Hf Ba Pb Ba O Pb O Ba Ba O O O O Ba O O Ba", "tags": "1010111100011110001000011011000000011001111000111010100111000110000100011122122211121221221112212221211211121222212111221211212111222211212111221111111111111111", "positions_angstrom": [[1.841, 4.565, 12.827], [3.743, 7.962, 6.487], [10.276, 7.126, 13.507], [6.683, 7.696, 8.382], [9.849, 6.191, 12.304], [1.324, 7.918, 9.8], [5.824, 7.234, 14.968], [2.742, 5.673, 9.603], [7.82, 4.75, 7.54], [2.595, 2.684, 7.816], [5.491, 1.182, 6.653], [4.623, 2.818, 13.105], [8.617, 6.584, 19.631], [3.022, 8.843, 14.238], [5.518, 9.951, 10.963], [7.615, 5.301, 9.058], [2.109, 6.927, 8.796], [10.08, 1.79, 8.652], [6.276, 6.769, 10.838], [6.416, 6.373, 9.266], [4.412, 10.348, 8.615], [3.906, 3.559, 8.135], [4.159, 0.345, 7.079], [6.668, 6.249, 15.996], [7.718, 8.382, 12.589], [9.396, 4.462, 7.376], [6.316, 8.737, 14.985], [4.194, 1.6, 10.77], [6.806, 7.455, 6.77], [1.114, 6.364, 7.664], [6.284, 1.548, 9.149], [2.072, 2.208, 9.252], [2.573, 7.153, 5.634], [4.028, 4.717, 9.256], [5.128, 5.672, 8.603], [10.194, 2.71, 10.985], [10.154, 8.021, 9.894], [6.64, 1.864, 7.584], [7.368, 5.939, 6.514], [9.461, 3.119, 13.653], [9.218, 2.336, 12.256], [0.362, 4.927, 12.262], [0.093, 10.266, 11.755], [9.496, 8.738, 6.842], [3.752, 9.564, 6.186], [1.523, 3.654, 7.143], [1.852, 9.957, 14.241], [0.604, 1.892, 9.903], [4.605, 4.162, 10.664], [0.493, 5.216, 5.447], [5.886, 6.635, 13.389], [6.892, 3.44, 7.307], [9.551, 0.717, 12.567], [9.544, 8.254, 8.403], [1.056, 6.641, 6.072], [9.741, 6.712, 10.727], [9.764, 9.261, 10.822], [1.015, 0.55, 10.693], [3.296, 7.754, 8.051], [2.926, 1.389, 6.925], [8.011, 1.134, 7.186], [1.13, 9.6, 12.778], [3.994, 2.961, 11.6], [10.473, 7.84, 5.889], [5.292, 7.533, 6.154], [9.605, 1.288, 7.158], [10.063, 10.273, 6.777], [5.161, 0.582, 9.905], [0.107, 3.94, 6.439], [7.954, 8.522, 6.3], [10.096, 2.412, 6.05], [7.072, 6.989, 12.286], [5.595, 2.261, 20.883], [6.122, 9.092, 20.752], [2.023, 3.954, 22.736], [8.743, 0.452, 24.118], [4.509, 2.293, 17.59], [4.741, 7.458, 22.543], [3.496, 0.455, 24.128], [6.157, 2.204, 23.018], [4.346, 6.865, 15.566], [10.277, 7.54, 20.378], [3.523, 2.578, 14.829], [9.994, 3.957, 22.532], [0.706, 2.049, 20.817], [9.992, 0.455, 22.536], [4.792, 2.208, 24.494], [3.66, 9.165, 20.052], [4.742, 0.458, 22.54], [0.91, 5.705, 23.018], [3.44, 1.168, 19.135], [5.49, 3.988, 18.525], [2.536, 2.286, 16.979], [9.991, 7.456, 22.533], [2.022, 7.456, 22.738], [7.848, 9.061, 17.73], [10.04, 2.207, 24.492], [7.6, 9.206, 24.542], [7.599, 5.7, 24.547], [4.542, 7.443, 20.458], [6.157, 9.205, 23.02], [2.989, 3.65, 19.577], [4.458, 3.949, 16.14], [2.349, 2.205, 24.553], [10.086, 0.329, 20.366], [1.827, 5.453, 19.15], [5.821, 0.804, 18.492], [2.35, 9.205, 24.552], [0.816, 9.237, 20.921], [3.494, 7.455, 24.13], [7.272, 0.454, 22.726], [4.742, 3.962, 22.542], [2.022, 0.455, 22.74], [0.591, 0.528, 18.609], [0.909, 2.204, 23.022], [8.611, 1.398, 19.426], [7.369, 8.049, 19.336], [5.96, 5.715, 20.939], [10.041, 9.201, 24.492], [8.746, 7.451, 24.119], [4.846, 0.348, 20.299], [7.598, 2.202, 24.541], [7.707, 0.53, 17.882], [1.632, 2.259, 18.956], [0.908, 9.204, 23.021], [4.993, 5.625, 17.15], [7.272, 3.955, 22.728], [0.586, 3.934, 18.504], [4.855, 1.431, 15.864], [8.282, 1.145, 16.197], [7.268, 7.452, 22.734], [3.494, 3.954, 24.129], [10.041, 5.702, 24.489], [8.745, 3.952, 24.117], [0.63, 5.736, 20.886], [5.586, 7.169, 18.714], [4.792, 5.705, 24.504], [8.866, 9.143, 20.228], [2.349, 5.705, 24.549], [4.742, 4.138, 20.446], [0.893, 7.266, 18.758], [1.951, 3.891, 14.326], [4.794, 9.207, 24.498], [6.155, 5.702, 23.025], [8.931, 8.473, 15.2], [7.275, 3.91, 13.788], [2.291, 9.225, 17.775], [2.44, 3.419, 11.81], [2.122, 6.778, 14.951], [7.617, 2.451, 12.06], [6.53, 0.134, 13.217], [0.109, 2.074, 15.676], [8.207, 5.746, 12.486], [3.142, 6.024, 17.764], [3.364, 5.886, 20.517], [2.384, 1.003, 14.23], [3.625, 8.136, 11.758], [0.8, 9.807, 15.459], [2.69, 5.956, 12.916], [8.89, 4.015, 20.194]]}, "structure_after_r2SCAN": {"cell_angstrom": [10.5, 10.5, 30.0], "elements": "Si Si O O Si O Si O Si Si O O O O O O Si O O Si O O Si O O O O O Si O O O O Si O O Si Si O O Si O Si Si O O Si Si O O O O O O Si O O O O O O O Si O O Si O Si Si O O Si O O O Hf Hf O Hf Hf O Hf Hf O O O O O O Hf O O O O O O O O O Hf Hf O O O Hf Hf O O O Hf O O O O Hf O Hf O O Hf Hf O Hf Hf Hf Hf O O O O O Hf O Hf O O O O O Hf O O O Hf Ba Pb Ba O Pb O Ba Ba O O O O Ba O O Ba", "tags": "1010111100011110001000011011000000011001111000111010100111000110000100011122122211121221221112212221211211121222212111221211212111222211212111221111111111111111", "positions_angstrom": [[1.839, 4.447, 12.724], [3.743, 7.962, 6.487], [10.398, 7.046, 13.355], [6.683, 7.696, 8.382], [9.88, 6.101, 12.199], [1.327, 7.919, 9.791], [5.885, 7.125, 14.904], [2.744, 5.673, 9.602], [7.82, 4.75, 7.54], [2.595, 2.684, 7.816], [5.491, 1.182, 6.653], [4.673, 2.824, 13.023], [8.896, 6.264, 19.315], [3.23, 8.697, 14.067], [5.552, 9.913, 10.945], [7.615, 5.301, 9.058], [2.109, 6.927, 8.796], [10.08, 1.79, 8.652], [6.294, 6.772, 10.825], [6.416, 6.373, 9.266], [4.412, 10.348, 8.615], [3.906, 3.559, 8.135], [4.159, 0.345, 7.079], [6.793, 6.02, 15.749], [7.744, 8.354, 12.587], [9.396, 4.462, 7.376], [6.363, 8.621, 15.055], [4.206, 1.562, 10.729], [6.806, 7.455, 6.77], [1.114, 6.364, 7.664], [6.284, 1.548, 9.149], [2.072, 2.208, 9.252], [2.573, 7.153, 5.634], [4.028, 4.717, 9.256], [5.128, 5.672, 8.603], [10.216, 2.588, 11.009], [10.16, 7.993, 9.881], [6.64, 1.864, 7.584], [7.368, 5.939, 6.514], [9.454, 3.058, 13.631], [9.271, 2.176, 12.284], [0.362, 4.816, 12.156], [0.215, 10.166, 11.709], [9.496, 8.738, 6.842], [3.752, 9.564, 6.186], [1.523, 3.654, 7.143], [2.057, 9.811, 14.052], [0.62, 1.837, 9.887], [4.626, 4.151, 10.644], [0.493, 5.216, 5.447], [5.874, 6.625, 13.302], [6.892, 3.44, 7.307], [9.803, 0.623, 12.667], [9.544, 8.254, 8.403], [1.056, 6.641, 6.072], [9.754, 6.635, 10.633], [9.762, 9.194, 10.858], [1.036, 0.443, 10.567], [3.296, 7.754, 8.051], [2.926, 1.389, 6.925], [8.011, 1.134, 7.186], [1.337, 9.436, 12.596], [4.018, 2.923, 11.541], [10.473, 7.84, 5.889], [5.292, 7.533, 6.154], [9.605, 1.288, 7.158], [10.063, 10.273, 6.777], [5.191, 0.549, 9.899], [0.107, 3.94, 6.439], [7.954, 8.522, 6.3], [10.096, 2.412, 6.05], [7.107, 6.968, 12.26], [5.847, 1.876, 20.546], [6.348, 8.737, 20.441], [2.279, 3.577, 22.39], [8.998, 0.076, 23.772], [4.685, 2.086, 17.418], [4.997, 7.082, 22.197], [3.752, 0.078, 23.782], [6.412, 1.828, 22.672], [4.435, 6.715, 15.548], [10.547, 7.196, 20.055], [3.558, 2.48, 14.735], [10.249, 3.581, 22.186], [0.963, 1.7, 20.492], [10.248, 0.079, 22.19], [5.048, 1.832, 24.148], [3.915, 8.745, 19.741], [4.997, 0.082, 22.194], [1.165, 5.328, 22.672], [3.615, 0.811, 18.925], [5.895, 3.682, 18.219], [2.703, 1.88, 16.677], [10.246, 7.08, 22.187], [2.278, 7.08, 22.392], [8.135, 8.797, 17.515], [10.296, 1.831, 24.146], [7.856, 8.829, 24.196], [7.855, 5.324, 24.201], [4.721, 6.964, 20.041], [6.412, 8.828, 22.674], [3.424, 3.317, 18.909], [4.362, 3.843, 16.101], [2.605, 1.829, 24.208], [10.326, -0.019, 20.032], [2.119, 5.117, 18.938], [5.955, 0.48, 18.166], [2.606, 8.829, 24.207], [1.094, 8.902, 20.551], [3.75, 7.079, 23.784], [7.527, 0.078, 22.38], [4.998, 3.586, 22.196], [2.277, 0.079, 22.394], [0.815, 0.208, 18.271], [1.165, 1.828, 22.676], [8.842, 1.051, 19.047], [7.663, 7.758, 19.112], [6.226, 5.329, 20.581], [10.297, 8.825, 24.146], [9.001, 7.075, 23.773], [5.054, -0.052, 20.001], [7.854, 1.826, 24.195], [7.832, 0.227, 17.559], [1.856, 1.901, 18.643], [1.164, 8.828, 22.675], [5.256, 5.414, 17.006], [7.528, 3.579, 22.382], [0.866, 3.626, 18.236], [5.112, 1.438, 15.587], [8.399, 0.72, 15.817], [7.524, 7.076, 22.388], [3.75, 3.578, 23.783], [10.296, 5.326, 24.143], [9.0, 3.576, 23.771], [0.888, 5.376, 20.554], [6.002, 6.821, 18.44], [5.047, 5.329, 24.158], [9.136, 8.808, 20.031], [2.604, 5.329, 24.203], [5.033, 3.762, 20.137], [1.136, 6.864, 18.429], [1.948, 3.758, 14.213], [5.049, 8.831, 24.153], [6.41, 5.326, 22.68], [9.068, 8.474, 14.962], [7.254, 3.796, 13.663], [2.587, 8.893, 17.5], [2.447, 3.319, 11.707], [2.205, 6.665, 14.757], [7.671, 2.182, 12.067], [6.38, 0.092, 13.364], [0.203, 1.802, 15.47], [8.232, 5.72, 12.437], [3.65, 6.135, 18.033], [3.588, 5.342, 20.46], [2.574, 0.852, 13.983], [3.76, 8.015, 11.59], [1.009, 9.642, 15.26], [2.722, 5.819, 12.786], [9.114, 3.698, 19.841]]}, "run_times": ["melt and quench of 2 cells with the learned potential PET-MAD, 64 runs (160 atoms): 2,989 to 5,808 s each on 4 vCPUs (AMD EPYC, Intel Xeon).", "r²SCAN relaxation, 128 runs (160 atoms): 133 to 1,210 s each on 16 vCPUs (AMD EPYC, Intel Xeon).", "HSE06 single point, 4 runs (160 atoms): 426 to 1,100 s each on 16 vCPUs (AMD EPYC, Intel Xeon)."]}